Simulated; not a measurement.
{"material": "amorphous Zn₆₅In₂₅Sn₁₀ oxide", "nominal_atomic_percent": {"In": 11.24, "O": 55.06, "Sn": 4.49, "Zn": 29.21}, "how_its_cells_were_made": "The learned potential PET-MAD-S 1.6 cooled 6 melts of about 99 atoms (starting temperature 2700 to 3300 K) at 60 to 650 K/ps, with its pressure corrected to DFT's, to 45% of their starting temperature, and then to 300 K in a few ps. VASP, in r²SCAN+rVV10 without spin, then relaxed each glass's atoms and volume at 0 K. Springs kept the hot anions from pairing. So fast a quench leaves more disorder than a real glass has, and the composition may really crystallise or unmix.", "cell": "Number 2 of 6. One cell's values scatter about the glass's.", "atoms_in_the_cell": {"In": 10, "O": 53, "Sn": 5, "Zn": 28}, "structure": {"method": "A learned potential's quench, last relaxed in r²SCAN+rVV10 by our DFT code.", "cubic_cell_side_angstrom": 10.606, "positions_angstrom": {"In": [[4.94, 6.24, 1.67], [7.37, 0.77, 3.09], [5.38, 2.19, 0.34], [3.54, 3.08, 2.89], [5.43, 4.97, 8.84], [7.88, 4.1, 2.07], [8.18, 0.6, 10.41], [3.37, 7.63, 9.8], [0.2, 0.63, 8.12], [8.72, 3.9, 9.65]], "O": [[2.69, 9.35, 5.84], [0.81, 4.3, 4.71], [5.61, 10.41, 3.95], [8.77, 0.03, 1.71], [5.41, 8.22, 2.19], [10.38, 9.5, 6.75], [2.95, 3.39, 6.82], [1.95, 4.07, 2.1], [5.05, 3.51, 4.53], [7.39, 4.51, 8.23], [5.59, 6.56, 10.18], [0.89, 0.2, 0.6], [2.31, 0.57, 8.51], [7.81, 2.71, 3.61], [9.51, 10.03, 9.22], [7.38, 8.88, 10.53], [1.37, 8.02, 9.04], [7.02, 8.99, 7.01], [0.33, 10.11, 3.74], [3.78, 5.95, 3.73], [2.18, 2.82, 10.17], [5.15, 7.66, 5.1], [3.69, 1.32, 1.61], [4.97, 5.76, 6.88], [10.1, 2.54, 1.87], [6.49, 5.56, 2.97], [9.69, 2.08, 9.45], [0.08, 1.83, 6.48], [9.48, 5.31, 2.85], [8.32, 5.45, 0.39], [6.14, 0.53, 1.42], [7.37, 5.27, 5.45], [4.89, 0.82, 6.73], [10.5, 5.29, 7.24], [8.18, 8.23, 3.4], [8.24, 10.59, 4.85], [10.3, 8.04, 1.21], [3.92, 9.58, 0.16], [8.87, 7.05, 8.59], [0.46, 5.18, 10.38], [3.24, 5.46, 9.11], [9.39, 7.14, 5.52], [4.47, 8.64, 8.33], [1.22, 7.27, 3.97], [4.5, 4.07, 1.15], [2.91, 9.23, 3.1], [4.89, 2.95, 9.01], [7.38, 1.94, 6.52], [7.43, 2.81, 0.44], [2.2, 6.77, 6.3], [6.35, 0.71, 9.42], [2.95, 6.59, 0.95], [2.67, 1.84, 4.43]], "Sn": [[3.11, 7.72, 4.55], [2.42, 4.72, 0.27], [4.55, 10.04, 2.11], [5.43, 5.52, 4.82], [0.45, 6.06, 5.44]], "Zn": [[5.73, 9.48, 9.71], [7.16, 3.33, 5.28], [6.37, 8.55, 3.86], [8.31, 6.39, 3.98], [0.27, 9.14, 10.31], [9.54, 9.09, 4.85], [6.14, 1.88, 7.93], [0.15, 6.38, 8.84], [4.17, 2.22, 5.7], [6.5, 10.53, 5.94], [8.37, 8.7, 1.57], [1.38, 8.51, 7.12], [2.99, 2.48, 8.49], [5.61, 7.73, 7.04], [0.25, 3.89, 2.96], [2.66, 0.51, 10.59], [10.06, 6.13, 1.16], [3.0, 5.27, 7.18], [0.92, 8.59, 2.58], [8.77, 8.82, 7.78], [9.09, 1.37, 5.76], [10.49, 0.7, 2.33], [1.44, 2.86, 5.73], [3.63, 10.16, 7.41], [8.49, 5.79, 7.08], [0.47, 2.26, 0.26], [2.07, 0.02, 4.44], [7.53, 7.02, 10.02]]}}, "density": {"method": "The volume that VASP's r²SCAN+rVV10 gave after the learned potential's quench.", "known_error": "It was 4% from the measured density (root mean square) in 45 oxide glasses and dense films.", "g_per_cm3": 6.15}, "thermal_conductivity": {"method": "Calculated by the harmonic theory of Allen and Feldman, in r²SCAN+rVV10 without spin, by our plane-wave PAW DFT code. That relaxed the cell's atoms again at its volume, to 0.003 eV/Å, and found its force constants by perturbation theory, at 500 eV and Γ. They were interpolated to 4×4×4 wavevectors, with the long-ranged forces of the Born charges. A mode's diffusivity sums its couplings to the others by the heat flux, and we gave that sum's delta function a Gaussian's standard deviation of 0.99 meV, which is four spacings of the lower half of the modes. The modes have Bose–Einstein statistics, and the structure is frozen at every temperature. Anharmonicity, the long free paths of sound waves, any electrons' heat and a film's interfaces are left out.", "known_error": "It usually reads low, and it failed its check on films. For about 55 bulk oxide glasses at room temperature, it gave a median 0.8 of the measured value, and 0.65 to 1.1 for eight in ten. About a quarter of those were measured as diffusivities, which we multiplied by our own heat capacities. For 19 oxide and nitride films the median was 0.8 too, but that range was 0.5 to 1.6, and it predicted the changes between one laboratory's films no better than assuming none. In–Zn and In–Ga–Zn oxides read 0.45 to 0.75, and no oxide of Hf or Zr could be checked. Other temperatures are nearly unchecked, and the cold values can be much lower still, as Si₃N₄'s was at 100 K.", "cautions": ["Some of these results are doubtful; see the notes after them."], "at_300_k_w_per_m_k": 0.782, "along_x_y_and_z_at_300_k_w_per_m_k": [0.749, 0.771, 0.826], "by_temperature_w_per_m_k": {"100 K": 0.465, "150 K": 0.595, "200 K": 0.682, "250 K": 0.741, "300 K": 0.782, "400 K": 0.83, "500 K": 0.856, "600 K": 0.871}, "notes_on_the_results": {"cautions": ["In this cell, the Bragg reflections are near or over our limit for a glass, so there may be some crystalline order."]}}, "dielectric_response": {"method": "Perturbation theory in r²SCAN+rVV10 by our DFT code, on a shifted 2×2×2 mesh, with the ions' part from the harmonic modes at Γ. One soft mode can dominate that part in a cell.", "known_error": "These weren't themselves checked against measurements. In 356 oxide cells both constants were a median 2% above those of a method in VASP, whose static constant erred by about 25% against measured oxides. That one was 1.6 to 1.8 times too high for five of nine films with much La or Zr, and only 0.4 to 0.6 of the four highest measured constants, those of Nb₂O₅, SrTa₂O₆, LaLuO₃ and a bismuth borate.", "electronic_dielectric_constant": 4.48, "static_dielectric_constant": 13.8, "mean_born_charges_e": {"In": 3.21, "O": -2.09, "Sn": 3.93, "Zn": 2.11}}, "notes_on_the_results": {"remarks": ["1 of the 6 melts showed Bragg peaks at first, and ended amorphous only when cooled again, faster."]}, "run_times": ["r²SCAN+rVV10 relaxation, perturbation theory with a field and Allen–Feldman sums in our DFT code (96 atoms): 621 s on 16 vCPUs (AMD EPYC)."]}